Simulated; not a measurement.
{"formula": "Rb2K3TlF6", "space_group": "C2/m", "property": "Bader charges", "method": {"name": "r²SCAN, with Bader's analysis of the density", "program": "our DFT code", "known_error": "In our tests on over 100 crystals, our DFT code's and VASP's mean charges of an element differed by 0.01 e in the median, and by about 0.3 e at most, in perchlorates, where our DFT code's match a calculation with all the electrons."}, "notes": ["A Bader charge is not an oxidation state: in a salt it's usually smaller, and in an alloy it also counts how the atoms share the space.", "Our own script averages the atoms' charges, and gives any maximum of the density on a bond between two like atoms of a non-metal or metalloid to those atoms.", "The values leave out spin–orbit coupling.", "The remaining notes are on the crystal's structure and ground state.", "Without spin–orbit coupling, the gap in r²SCAN of a halide of Tl or Pb is typically about 10% too narrow.", "With spin–orbit coupling a gap in r²SCAN is usually too narrow, so it needn't be nearer the real one than the gap without."], "values": {"mean_charges_e": {"Rb": 0.88, "K": 0.88, "Tl": 0.81, "F": -0.87}, "mean_basin_volumes_Å3": {"Rb": 25.4, "K": 19.7, "Tl": 29.3, "F": 17.6}}, "structure": {"cell": {"a": 16.856, "b": 3.854, "c": 7.754, "beta": 103.48}, "sites": [["Rb", "4i", 0.3336, 0, 0.1679], ["K", "2a", 0, 0, 0], ["K", "4i", 0.3341, 0, 0.6664], ["Tl", "2c", 0, 0, 0.5], ["F", "4i", 0.1631, 0, 0.0917], ["F", "4i", 0.1691, 0, 0.5738], ["F", "4i", 0.4967, 0, 0.7578]], "relaxed_in": "r²SCAN", "starting_structure": "a calculated one from the Alexandria database"}, "ground_state": {"method": "r²SCAN", "program": "our DFT code", "energy_above_hull_meV_per_atom": 12, "magnetic_order": "none"}, "run_times": {"this_property": ["Our DFT code, r²SCAN single point with Bader charges (12 atoms, 160 k-points): 27 s on 4 vCPUs (Intel Xeon)."]}}